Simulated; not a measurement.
{"formula": "BiInS3", "space_group": "P2_1/m", "property": "point defect", "of": {"defect": "Bi vacancy"}, "method": {"name": "r²SCAN+rVV10 supercell at one k-point, searched from several starting structures in PBEsol, corrected for its size, and set against HSE06's band edges", "program": "VASP 6.6.1, with our DFT code for the band edges and the permittivity, and pydefect 0.10.1 for the correction", "known_error": "This sort of defect wasn't checked systematically, but donors' levels deeper than 0.1 eV were 0.4 eV from measured ones on average, and anion vacancies' 0.6 eV; formation energies were 0.5 eV off for Schottky and Frenkel pairs, nearly all in halides, and a like calculation of neutral oxygen vacancies was 0.8 eV off."}, "notes": ["Charges from +3 to −3 were calculated, in a supercell of 50 atoms whose images lie 10.2 Å apart. There, at one mean-value k-point, away from Γ, VASP relaxed 58 defect structures with PBEsol, and then, with r²SCAN+rVV10, the best at each charge that the defect held. A relaxation stops, often at its first step in the second functional, once it is predicted to gain under 4 meV more in the first or 8 meV in the second, and that gain is counted. One that runs out of steps may have up to 50 meV left. The size correction (after Kumagai and Oba) uses a static permittivity of 14 to 48 by axis.", "The remaining notes are on the crystal's structure and ground state.", "Without spin–orbit coupling, the gap in r²SCAN+rVV10 of a compound of Pb, Bi or Po can be far wider than the real one, as it is in PbTe and Bi₂Te₃.", "With spin–orbit coupling a gap in r²SCAN+rVV10 is usually too narrow, so it needn't be nearer the real one than the gap without."], "caution": "Some of these results are doubtful; see the notes after them.", "structure": {"cell": {"a": 6.535, "b": 3.887, "c": 9.791, "beta": 92.66}, "sites": [["Bi", "2e", 0.1092, 0.25, 0.3512], ["In", "2e", 0.7436, 0.25, 0.9946], ["S", "2e", 0.0713, 0.25, 0.851], ["S", "2e", 0.4269, 0.25, 0.1474], ["S", "2e", 0.748, 0.25, 0.4799]], "relaxed_in": "r²SCAN+rVV10", "starting_structure": "a calculated one from the Materials Project"}, "values": {"host_band_gap_eV": 1.97, "stable_charges": [2, 1, -1, -3], "transition_levels": [{"charges": "+2/+1", "above_valence_band_eV": 0.22, "below_conduction_band_eV": 1.75}, {"charges": "+1/-1", "above_valence_band_eV": 1.02, "below_conduction_band_eV": 0.95}, {"charges": "-1/-3", "above_valence_band_eV": 1.08, "below_conduction_band_eV": 0.89}], "formation_energy_with_fermi_level_at_valence_band_top_eV": {"+3": -0.09, "+2": -0.13, "+1": 0.09, "0": 1.82, "-1": 2.13, "-2": 4.04, "-3": 4.28}, "formation_energy_with_fermi_level_in_mid_gap_eV": 1.07, "growth_for_these_energies": {"favours_the_defect": "most", "chemical_potentials_from_elements_at_0_K_eV": {"Bi": -1.13}, "in_equilibrium_with": ["the phases into which the crystal would decompose, in its place", "elemental S", "solid Bi₂S₃ from the Materials Project"]}, "opposite_growth": {"chemical_potentials_from_elements_at_0_K_eV": {"Bi": -0.19}, "in_equilibrium_with": ["the phases into which the crystal would decompose, in its place", "solid Bi₂S₃ from the Materials Project", "solid Bi₃In₅S₁₂ from the Materials Project", "solid Bi₃In₄S₁₀ from the Materials Project"], "adds_to_formation_energy_eV": 0.94}, "unpaired_electrons": {"+2": 1, "+1": 0, "-1": 0, "-3": 0}, "capture_of_a_carrier": {"charge_before": 2, "captures": "electron", "zero_phonon_line_eV": 1.75, "relaxation_energy_eV": 0.56, "mean_phonon_energy_meV": 29, "huang_rhys_factor": 19.2, "classical_barrier_to_nonradiative_capture_eV": 0.62, "emission_peak_if_radiative_eV": 1.19, "emission_width_at_300_K_eV": 0.42}}, "ground_state": {"method": "r²SCAN+rVV10", "program": "our DFT code", "energy_above_hull_meV_per_atom": 29, "magnetic_order": "none"}, "notes_on_the_results": {"notes": ["Aligned by the mean electrostatic potential, HSE06's valence-band top lies 0.27 eV below r²SCAN+rVV10's, and its conduction-band bottom 0.12 eV above r²SCAN+rVV10's, whose gap is 1.58 eV with the supercell's settings. These values leave out spin–orbit coupling, which narrows the ground state's gap by 0.50 eV. Unless it is said below, a deep level stays put while those edges move, so its depth changes by that edge's shift.", "The level (+1/−1) takes more than one electron at once (negative U), and there the charge 0 lies 0.71 eV higher. The level (−1/−3) takes more than one electron at once (negative U), and there the charge −2 lies 0.84 eV higher.", "At a charge of −3, its 6 nearest S (at first 2.69 to 2.98 Å away) move about 0.05 Å outwards. At a charge of −1, one S atom nearby moves 1.0 Å towards the site, and then has 1 S at 2.08 Å, while one other S atom moves 1.0 Å towards the site. At a charge of +1, one S atom nearby moves 2.4 Å, into the empty site, and then has 2 S at 2.09 Å. At a charge of +2, with one unpaired electron and 73% of the atoms' spin on three S, one S atom nearby moves 2.7 Å, into the empty site, and then has 2 S at 2.01 Å.", "At a charge of +3 it or the atoms near it can rearrange, but the best such structure that was found misses being stable by 0.04 eV where it comes nearest: one S atom nearby moves 3.1 Å, into the empty site, and then has 2 S at 2.00 Å.", "These energies put the crystal 23 meV per atom above its competing phases of other formulas, which is within the functional's error, so it is taken as level with them, which narrows the chemical potentials' range or fixes them.", "At a charge of +2 the defect can capture an electron from the conduction-band bottom, which frees 1.75 eV. The atoms then move, by 4.3 amu^½ Å in mass-weighted distance, and give 0.56 eV to phonons, so the emission peaks at 1.19 eV. Of that relaxation, 0.13 eV is the correction for the cell's size, mostly for the ions' polarisation beyond it. The motion and its forces are only those within the cell. By the forces that set off that motion, the phonons' mean energy is 29 meV, and so the Huang–Rhys factor is 19. That makes the band 0.30 eV wide at half its height in the cold, and 0.42 eV at 300 K. The two states' parabolas cross 0.62 eV up, which is the classical barrier to capture without light. Any error in HSE06's gap passes into these energies. Stiff modes rule the phonons' mean energy, so the Huang–Rhys factor is a lower bound. In our tests in GaN, this method's emission peaks were 0.15 to 0.9 eV too low.", "At a charge of −1 or above, the vacancy's holes can bond the anions around it in many ways. So further starting structures brought those anions together, or moved one towards the empty site. The most promising new structures, if any, were also relaxed in r²SCAN+rVV10, and count where it finds them clearly lower. A still lower one isn't ruled out. That near the valence-band top, and at so high a charge, (+2/+1) may not lie in the gap at all, given the error of the correction for the cell's size.", "With the Fermi level less than 0.06 eV above the valence-band top, or less than 0.54 eV below the conduction-band bottom, its energy is below zero, so it would form until it had pushed the Fermi level back.", "The level (+2/+1) lies inside r²SCAN's own valence band, and would leave the gap if it moved with that edge to HSE06's. Only the nearest neighbours are listed, so longer bonds may be left out.", "The remaining notes are on the crystal's structure and ground state.", "The crystal lies 29 meV per atom above another structure of this formula, one built by analogy with a form of InSbS₃, in space group Pnma."]}, "run_times": {"this_property": ["Our DFT code, r²SCAN single point, 2 runs (10 atoms): 7 s (36 k-points) and 39 s (150 k-points) on 4 vCPUs.", "Our DFT code, r²SCAN single point with band energies (10 atoms, 36 k-points, bands at 102 k-points): 7 s on 16 vCPUs (Intel Xeon).", "Our DFT code, r²SCAN single point with band energies, 4 runs (10 atoms): from 8 s (72 k-points, bands at 4 k-points) to 15 s (36 k-points, bands at 46 k-points) on 4 vCPUs (Intel Xeon), summing to 48 s.", "Our DFT code, HSE06 single point with band energies (10 atoms, 36 k-points, bands at 5 k-points): 73 s on 16 vCPUs (AMD EPYC).", "Our DFT code, r²SCAN DFPT Γ-point phonons, permittivity and Born charges with their ground state (10 atoms, 60 k-points, further k-points of its own for the field's response): 84 s on 4 vCPUs (AMD EPYC 9R45).", "pydefect, finite-size charge corrections, 66 runs: 2 to 5 s each on 4 vCPUs, summing to 2.8 min.", "Its runs, timed or not, include those on the perfect crystal, and any on an element, but not those behind its hull of competing phases."]}}